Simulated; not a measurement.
{"step": "cyclo[CCH2CH2CHCHCH2CH2CH]* + O* → cyclo[CCCH2CH2CHCHCH2CH2]* + OH*", "face": "Ru(0001)", "about": "Part of a network of reactions for the thermal atomic layer deposition of Ru on itself. The slab was cut from the crystal at rev-vdW-DF2's lattice (a = 2.711, c = 4.276 Å), and is 6.4 Å thick, with its lowest 50% of atoms held. In rev-vdW-DF2's tests of this slab with Cl, CO and an adatom, a finer k-mesh than the energies' moved an energy of adsorption by up to 0.01 eV (0.5%), a wider cell (where the site was the same) by 0.01 eV (0.6%), and more held layers by 0.07 eV (3.3%), where the percentages are of those energies' mean size.", "method": "Plane-wave PAW DFT in our DFT code. rev-vdW-DF2 made the structures and vibrations, from starts that learned potentials proposed, and r²SCAN+rVV10, optB88-vdW and RPBE are single points on those structures. optB88-vdW is close kin to rev-vdW-DF2, so their agreement shows little, and RPBE has no dispersion, so it binds large fragments too weakly. A star marks what is adsorbed. Each fragment is alone in its cell on a clean face, where a film that grows is crowded and rough. Energies are electronic, with no zero-point energy unless they say so. The slab is Ru64, with its lowest 32 atoms held, in a cell of 1.02 nm² by 25 Å, with a dipole correction. Its k-mesh is 2×2 shifted for structures and 3×3 shifted for energies, which are extrapolated from a Gaussian smearing of 0.2 eV. Each energy had a search for lower electronic states. rev-vdW-DF2's also tested for a magnet, and the other methods have spin only where it found one. Wavenumbers are with the slab held still, so by the reduced mass the stretch of a bond to one of its atoms is too low, by up to about half where that atom is much the lighter. Reactants and products are each at their lowest found, and apart, from runs that aren't among those timed here. Atoms count as bonded within 1.22 times the sum of their covalent radii plus 0.1 Å, and hollows of different stacking aren't told apart.", "search": "The learned potential PET-MAD began 18 scans and 40 guesses with the bonds half made, and refined the lowest, which it also tried at 24 other places. Another learned potential climbed from 32 copies of the lowest tops. DFT tried 2 of the lowest paths, and a lower one may exist. Moves between sites and conformers are taken to be faster than the step. One calculator jumped between all these structures, which is the likely cause of any warning on its trajectory's energy.", "known_errors": ["Against 15 barriers of small molecules on Ru, Rh, Ir and NiAl, derived from measurements (three are those of functionals that match molecular beams, one of them RPBE), the mean absolute error was 0.41 eV (46% of the mean size) in rev-vdW-DF2, 0.50 (55%) in r²SCAN+rVV10, 0.35 (39%) in optB88-vdW and 0.16 (18%) in RPBE. On average rev-vdW-DF2 put the 7 from the gas 0.56 eV (77%) too low, the 5 splittings on the surface 0.29 eV (31%) too low and the 3 recombinations 0.28 eV (22%) too high. In rev-vdW-DF2, 29 differences between them of over 0.2 eV (0.87 on average) were 58% off, and 86% had the right sign. So rev-vdW-DF2 missed our pass mark (0.2 eV and 25%, with differences under 50% off and 85% right in sign). RPBE met it. Trends between faces are barely tested. No measured case had a halogen, a precursor or a large ligand, or was on Mo or a silicide.", "A random 162 steps were searched again on PET-MAD alone, about three times as hard and from another seed. In rev-vdW-DF2 its top was over 0.1 eV lower (about 14% of a typical barrier) in 24, and that much higher in 11. Only 10 of the lower ones were converged saddles that lead to the products, and those were at most 0.5 eV lower.", "As a test of the program alone, VASP made r²SCAN+rVV10 single points on the same structures for 1099 steps of smaller fragments without spin. Its barriers differed from our DFT code's by a mean 0.004 eV (0.6% of their mean size), and by at most 0.03."], "outcome": "The top is a saddle that was converged on DFT's forces, with a negative curvature along its mode. DFT relaxations from its two sides gave the structures before and after it. Those could stop at 0.05 eV/Å, so either may be a shelf and no true minimum.", "top_above_the_reactants_eV": {"rev-vdW-DF2": 1.12, "r²SCAN+rVV10": 1.22, "optB88-vdW": 1.13, "RPBE": 1.12, "range": "0.10 eV, 9% of their mean size (0.10 eV without RPBE)"}, "reaction_energy_eV": {"rev-vdW-DF2": 0.17, "r²SCAN+rVV10": 0.22, "optB88-vdW": 0.14, "RPBE": 0.12, "range": "0.10 eV, 62% of their mean size (0.08 eV without RPBE)", "signs": "agree"}, "rates": {"about": "By transition-state theory, at kT/h over the highest in free energy of the top and the two sides, with no tunnelling, diffusion or count of equivalent paths. Where two fragments meet, a constant is per site, and is to be multiplied by both coverages. The adsorbate's atoms vibrate harmonically on a rigid slab, with imaginary modes and those under 50 cm⁻¹ raised to that, which understates the entropy of what is loosely bound.", "°C": [200, 300, 400], "forward": {"rev-vdW-DF2_zero_point_change_to_the_top_eV": -0.11, "rev-vdW-DF2_prefactor_over_the_top_at_300_°C_per_s": "1.1e+13", "log10_rate_constant_per_s": {"rev-vdW-DF2": [2.2, 4.2, 5.5], "r²SCAN+rVV10": [1.1, 3.3, 4.8], "optB88-vdW": [2.1, 4.1, 5.5], "RPBE": [2.2, 4.2, 5.6], "range": [1.1, 0.9, 0.8], "range_without_RPBE": [1.1, 0.9, 0.7]}}, "backward": {"rev-vdW-DF2_zero_point_change_to_the_top_eV": -0.12, "rev-vdW-DF2_prefactor_over_the_top_at_300_°C_per_s": "2.6e+12", "log10_rate_constant_per_s": {"rev-vdW-DF2": [3.7, 5.2, 6.3], "r²SCAN+rVV10": [3.1, 4.7, 5.9], "optB88-vdW": [3.3, 4.9, 6.0], "RPBE": [3.1, 4.7, 5.9], "range": [0.6, 0.5, 0.4], "range_without_RPBE": [0.6, 0.5, 0.4]}}}, "in_rev-vdW-DF2": {"apart": {"cyclo[CCH2CH2CHCHCH2CH2CH]*": "C to 2 Ru (×4); H to 1 Ru (×3)", "O*": "O to 3 Ru", "cyclo[CCCH2CH2CHCHCH2CH2]*": "C to 2 Ru (×4); H to 1 Ru (×2)", "OH*": "O to 3 Ru"}, "along_the_path": {"before": {"eV_against_the_top_on_the_structures_mesh": -0.69, "parting_C2–H3_Å": 1.11, "forming_H3–O20_Å": 2.0, "bonded": "C to 2 Ru (×3); C to 1 Ru; H to 1 Ru (×2); O to 3 Ru"}, "top": {"eV_against_the_top_on_the_structures_mesh": 0.0, "parting_C2–H3_Å": 1.45, "forming_H3–O20_Å": 1.27, "bonded": "C to 2 Ru (×4); H to 1 Ru (×3); O to 3 Ru"}, "after": {"eV_against_the_top_on_the_structures_mesh": -0.79, "parting_C2–H3_Å": 2.86, "forming_H3–O20_Å": 0.98, "bonded": "C to 2 Ru (×4); H to 1 Ru (×2); O to 2 Ru"}}, "at_the_top": {"bonds_to_the_slab_Å": {"C1–Ru(s)": [2.03, 2.24], "C2–Ru(s)": [2.18, 2.23], "H3–Ru(s)": [1.89], "C10–Ru(s)": [2.19, 2.32], "H11–Ru(s)": [1.89], "C12–Ru(s)": [2.2, 2.42], "H13–Ru(s)": [1.95], "O20–Ru(s)": [2.04, 2.08, 2.2]}, "own_bonds_Å": {"C1–C2": 1.42, "C2–C4": 1.52, "C4–C7": 1.54, "C7–C10": 1.52, "C10–H11": 1.17, "C10–C12": 1.45, "C12–H13": 1.15, "C12–C14": 1.53, "C1–C17": 1.52, "C14–C17": 1.55}, "bader_charge_e": -1.35, "bader_charges_e": {"C1": -0.27, "C2": -0.37, "C4": 0.05, "C7": 0.04, "C10": -0.19, "C12": -0.18, "C14": 0.05, "C17": 0.03, "O20": -0.93}, "work_function_eV": {"clean": 5.3, "with_it": 4.05}, "d_band_centre_of_the_bonded_atoms_when_clean_eV": -1.46, "largest_move_of_a_slab_atom_Å": 0.39, "wavenumbers_cm-1": "1464i 107 118 150 162 201 242 260 282 308 328 339 358 427 452 469 520 549 657 680 768 794 819 838 862 938 951 970 990 999 1026 1061 1127 1137 1155 1183 1195 1215 1260 1264 1293 1297 1301 1326 1376 1409 1412 1416 1422 1442 2220 2375 2846 2890 2894 2917 2929 2932 2967 2976", "structure_Å": "C1 0.00 0.00 1.79; C2 0.71 -1.23 1.91; H3 2.12 -0.90 1.81; C4 0.60 -2.14 3.12; H5 0.38 -1.52 4.01; H6 1.57 -2.63 3.31; C7 -0.47 -3.22 2.93; H8 0.00 -4.13 2.49; H9 -0.89 -3.55 3.90; C10 -1.59 -2.81 1.99; H11 -2.33 -3.71 1.90; C12 -2.31 -1.55 2.07; H13 -3.45 -1.72 1.95; C14 -2.07 -0.52 3.17; H15 -1.85 -1.06 4.10; H16 -3.01 0.03 3.35; C17 -0.95 0.51 2.85; H18 -0.38 0.77 3.76; H19 -1.41 1.45 2.50; O20 3.27 -0.56 1.38; Ru(s) 0.43 0.91 0.02; Ru(s) -0.90 -1.50 0.38; Ru(s) 1.80 -1.52 0.05; Ru(s) -2.24 -3.85 0.02; Ru(s) -3.61 -1.45 0.03; Ru(s) 3.20 0.98 0.05; Ru(s) 4.58 -1.49 0.06"}}, "run_times": ["a search for a fragment's poses with the learned potential PET-MAD (83 atoms): 440 s on 16 vCPUs (AMD EPYC).", "a search for a step's saddles with the learned potential PET-MAD (84 atoms): 1,304 s on 16 vCPUs (AMD EPYC).", "rev-vdW-DF2 search for a saddle and its ends in our DFT code, with the learned potential PET-MAD choosing the steps (84 atoms): 778 s on 16 vCPUs (AMD EPYC).", "rev-vdW-DF2 relaxation of a slab in our DFT code (64 atoms): 29 s on 16 vCPUs (AMD EPYC).", "rev-vdW-DF2 single point on a slab in our DFT code, with a search for lower electronic states, 3 runs (64 to 84 atoms): 18 to 319 s each on 16 vCPUs (AMD EPYC).", "r²SCAN+rVV10 single point on a slab in our DFT code, with a search for lower electronic states, 2 runs (64 to 84 atoms): 115 to 167 s each on 16 vCPUs (AMD EPYC).", "optB88-vdW single point on a slab in our DFT code, with a search for lower electronic states, 2 runs (64 to 84 atoms): 35 to 210 s each on 16 vCPUs (AMD EPYC, Intel Xeon).", "RPBE single point on a slab in our DFT code, with a search for lower electronic states, 2 runs (64 to 84 atoms): 31 to 118 s each on 16 vCPUs (AMD EPYC, Intel Xeon).", "searches for saddles and their ends with a learned potential, and not DFT (84 atoms): 13 s on one shared H100.", "rev-vdW-DF2 force constants of an adsorbate by finite differences in our DFT code, 4 runs (84 atoms): 398 to 973 s each on 16 vCPUs (AMD EPYC, Intel Xeon)."]}